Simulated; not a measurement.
{"material": "amorphous SiO₂/largely crystalline HfO₂ with an oxide layer of Ra", "family": "dipole layers between amorphous silica and largely crystalline hafnia", "design": {"dopant": "Ra", "codopant": null, "share": 50}, "added_cations_1e14_per_cm2": {"Ra": 7.26}, "method": "Learned potentials made this structure. NEP89 quenched the two films, and PET-MAD relaxed them, and then, with every mass set to 25 u, melted the middle of the stack at 5000 K, held it at 3200 K for 4.5 ps, cooled it to 1400 K in 9 ps and then to 100 K, and relaxed it. r²SCAN at 500 eV (PAW, Γ point, dipole correction) then relaxed it for up to 12 steps, towards 0.12 eV/Å. Atoms tagged 0 stayed where the potentials put them, and those tagged 2 moved as one body. The undoped stacks' and crystalline oxides' values were calculated beforehand in the DFT code, with the same PAW files. A threshold shift is the vacuum step of a blank, which is the same stack with a layer of HfO₂, less this stack's.", "check_against_measurements": "This method missed its check: for six elements, differences between mean shifts were 0.32 V off, where 0.25 was allowed and predicting no change gives 0.44. That supports a large change's direction, and not its size. The other quantities are unchecked. No measured shift was compared for Ra.", "limits": "There is no silicon channel, gate metal or fixed charge, and the layer was put at the interface by hand. The potentials have no explicit long-range electrostatics. PET-MAD's energies favour large dipoles more than r²SCAN's do, so it probably exaggerates differences between layers. The slab's free faces can set its gap. The melt's height is fixed by an assumed volume for each oxide, which the added thickness mostly repeats.", "note": "This is one small glass. Its step scatters from glass to glass by 0.6 to 1.2 V, depending on the layer, so only the mean of many is a prediction. A state's shares are as the DFT code divides it among the atoms, and another division would give other shares.", "zero_of_the_shifts": "The blank only adds HfO₂ to HfO₂, which should shift nothing, yet its vacuum step lies 0.26 ± 0.05 V from that of the stack with no layer, for an unknown cause. So the zero of these shifts is unsure by about that much, and those from the blank were mostly more negative than the measured ones.", "threshold_shift_of_all_cells_V": {"mean": -1.057, "standard_error": 0.083, "cells": 127, "mean_from_the_stack_with_no_layer": -0.793}, "r2SCAN": {"vacuum_step_hafnia_less_silica_eV": -1.21, "slab_gap_eV": 3.318, "highest_filled_state_shares": {"O": 0.93, "Si": 0.05, "Hf": 0.0, "Ra": 0.02}, "lowest_empty_state_shares": {"O": 0.54, "Si": 0.02, "Hf": 0.07, "Ra": 0.37}, "threshold_shift_V": 0.326, "largest_force_left_eV_per_angstrom": 2.503, "dopants": {"Ra": {"effective_coordination_number": 5.77, "oxygen_bond_angstrom": 2.799, "share_of_its_oxygens_on_Si": 0.37, "share_of_its_oxygens_on_Hf": 0.66}}, "Si_O_Si_bridges": 44, "oxygens_on_one_Si": 8, "O_O_bonds": 0}, "structure_from_the_learned_potentials": {"cell_angstrom": [10.5, 10.5, 30.0], "elements": "O Si O O O O Si O O O Si O O Si O O Si Si Si O O Si O O O Si Si O Si O O O Si O O Si Si O O Si O Si O Si O O O O Si Si O O Si O O Si O O Si O O O O O O O Si O O O Si O O O Hf O O O O O Hf O O Hf O O Hf O O O Hf O O O Hf O O O Hf O Hf O O O O O O O O O O O Hf O O Hf Hf Hf O O Hf O O Hf Hf Hf Hf Hf Hf Hf O O O Hf Hf Hf O O O O O O Hf O Ra O Ra Ra Ra Ra O O Ra O O Ra O O Ra O", "tags": "0100100010110011011101001011001101001001100010000001001000010111011011111122122211121122122121122121112221121222221121222221212221111111211112121111111111111111", "positions_angstrom": [[7.891, 5.193, 6.329], [9.219, 1.833, 10.457], [6.822, 0.282, 8.059], [1.609, 0.13, 8.009], [2.457, 3.441, 11.89], [0.536, 1.276, 5.888], [8.693, 3.921, 6.993], [8.406, 7.182, 8.03], [1.943, 2.498, 14.355], [0.491, 7.145, 7.923], [8.844, 4.658, 10.085], [7.743, 1.848, 9.862], [2.058, 3.404, 5.379], [9.74, 7.282, 8.969], [9.7, 6.063, 10.117], [7.118, 9.274, 10.095], [4.563, 2.6, 8.268], [2.298, 7.946, 11.377], [1.777, 3.777, 13.387], [7.346, 4.956, 10.577], [5.439, 8.671, 7.762], [8.626, 9.393, 10.876], [3.94, 5.146, 5.24], [1.858, 6.798, 5.65], [2.962, 4.954, 9.756], [4.308, 0.776, 5.939], [5.923, 5.606, 11.028], [2.125, 1.102, 10.16], [6.03, 9.64, 8.913], [7.02, 7.79, 5.856], [2.896, 9.472, 11.451], [4.148, 0.987, 12.1], [7.302, 1.797, 8.325], [9.629, 8.686, 9.787], [4.41, 7.724, 5.494], [0.564, 7.515, 6.326], [2.916, 6.598, 14.004], [9.622, 7.086, 5.698], [4.414, 2.258, 5.19], [3.517, 3.817, 10.759], [9.237, 0.432, 11.297], [1.221, 1.483, 8.812], [6.127, 2.892, 8.365], [3.434, 6.524, 5.976], [4.921, 4.343, 11.427], [3.928, 3.719, 7.313], [5.436, 10.142, 5.582], [4.317, 1.161, 7.531], [8.194, 6.815, 6.45], [3.628, 3.622, 5.724], [8.135, 2.38, 7.041], [0.822, 7.936, 11.877], [0.884, 2.815, 6.308], [3.536, 6.479, 7.586], [10.191, 1.592, 9.214], [1.424, 10.497, 6.387], [8.848, 4.271, 8.554], [2.868, 0.084, 5.651], [5.616, 8.594, 6.145], [6.198, 6.366, 12.394], [0.703, 9.109, 6.069], [0.321, 4.346, 13.363], [3.291, 7.135, 12.476], [4.739, 10.219, 9.787], [10.112, 3.799, 6.22], [3.986, 2.613, 9.767], [3.603, 6.337, 9.188], [1.507, 2.741, 7.824], [5.147, 6.396, 9.81], [8.323, 8.742, 12.283], [3.531, 0.369, 10.77], [2.716, 7.49, 9.877], [6.152, 8.708, 20.335], [7.923, 4.501, 14.917], [10.119, 0.819, 23.28], [8.372, 10.203, 22.993], [3.479, 8.73, 20.599], [6.62, 9.881, 24.805], [8.37, 7.479, 22.801], [8.367, 2.23, 22.794], [7.931, 5.526, 16.5], [4.478, 5.95, 19.098], [9.225, 1.481, 18.632], [4.868, 8.734, 24.382], [8.346, 9.882, 19.83], [8.367, 3.599, 20.137], [1.368, 8.735, 24.386], [1.368, 4.957, 22.996], [3.201, 3.314, 20.047], [4.868, 10.204, 22.991], [8.368, 3.48, 24.38], [6.522, 1.028, 21.067], [8.369, 4.954, 22.994], [8.42, 6.844, 19.065], [8.362, 7.946, 20.711], [3.12, 2.188, 24.75], [3.123, 7.439, 24.758], [2.832, 4.958, 13.955], [6.619, 6.068, 23.285], [3.178, 0.868, 21.19], [10.291, 10.198, 19.066], [4.053, 8.289, 17.488], [4.866, 4.956, 22.995], [6.615, 7.44, 24.753], [6.618, 2.188, 24.748], [0.757, 3.804, 19.671], [8.344, 7.286, 15.857], [4.865, 7.481, 22.798], [10.29, 8.772, 20.706], [4.866, 2.23, 22.794], [10.115, 2.187, 24.753], [1.368, 10.205, 22.993], [3.118, 0.819, 23.279], [1.365, 7.483, 22.804], [9.871, 6.267, 21.221], [8.458, 1.598, 20.438], [8.37, 8.733, 24.384], [2.525, 5.038, 19.362], [3.117, 9.881, 24.806], [1.365, 2.232, 22.796], [4.867, 3.48, 24.38], [10.12, 9.88, 24.809], [10.116, 7.438, 24.762], [9.602, 5.102, 19.612], [10.118, 6.07, 23.288], [2.965, 9.987, 17.912], [1.367, 3.483, 24.382], [6.62, 0.817, 23.278], [3.117, 6.071, 23.286], [4.86, 10.345, 20.585], [1.514, 8.923, 18.832], [10.288, 1.093, 21.079], [1.021, 6.39, 19.299], [4.257, 6.392, 17.005], [4.883, 7.18, 20.666], [1.655, 2.1, 20.569], [6.618, 4.629, 24.808], [6.591, 6.228, 21.189], [4.654, 0.341, 18.716], [9.745, 9.593, 17.313], [4.248, 6.767, 14.962], [10.118, 4.628, 24.81], [1.529, 7.818, 20.649], [3.116, 4.629, 24.81], [0.454, 7.384, 16.808], [1.634, 7.341, 14.562], [1.571, 0.027, 13.661], [7.199, 9.224, 17.421], [0.488, 2.715, 16.716], [5.689, 8.885, 12.69], [2.315, 10.424, 16.194], [1.538, 1.005, 18.877], [5.53, 4.144, 14.113], [2.687, 5.194, 17.342], [9.557, 4.887, 17.54], [9.52, 6.501, 13.132], [9.446, 3.385, 10.968], [5.964, 5.403, 16.859], [5.709, 3.694, 20.481], [2.987, 6.184, 21.131]]}, "structure_after_r2SCAN": {"cell_angstrom": [10.5, 10.5, 30.0], "elements": "O Si O O O O Si O O O Si O O Si O O Si Si Si O O Si O O O Si Si O Si O O O Si O O Si Si O O Si O Si O Si O O O O Si Si O O Si O O Si O O Si O O O O O O O Si O O O Si O O O Hf O O O O O Hf O O Hf O O Hf O O O Hf O O O Hf O O O Hf O Hf O O O O O O O O O O O Hf O O Hf Hf Hf O O Hf O O Hf Hf Hf Hf Hf Hf Hf O O O Hf Hf Hf O O O O O O Hf O Ra O Ra Ra Ra Ra O O Ra O O Ra O O Ra O", "tags": "0100100010110011011101001011001101001001100010000001001000010111011011111122122211121122122121122121112221121222221121222221212221111111211112121111111111111111", "positions_angstrom": [[7.891, 5.193, 6.329], [9.231, 1.81, 10.435], [6.822, 0.282, 8.059], [1.609, 0.13, 8.009], [2.467, 3.58, 11.912], [0.536, 1.276, 5.888], [8.693, 3.921, 6.993], [8.406, 7.182, 8.03], [2.951, 3.095, 14.484], [0.491, 7.145, 7.923], [8.858, 4.635, 10.09], [7.751, 1.876, 9.854], [2.058, 3.404, 5.379], [9.74, 7.282, 8.969], [9.661, 6.055, 10.086], [7.112, 9.284, 10.106], [4.563, 2.6, 8.268], [2.384, 8.048, 11.178], [2.144, 4.084, 13.476], [7.412, 4.892, 10.698], [5.439, 8.671, 7.762], [8.646, 9.377, 10.838], [3.94, 5.146, 5.24], [1.858, 6.798, 5.65], [3.042, 5.065, 9.802], [4.308, 0.776, 5.939], [5.994, 5.595, 11.064], [2.196, 1.346, 10.091], [6.03, 9.64, 8.913], [7.02, 7.79, 5.856], [2.323, 9.688, 11.09], [4.064, 0.798, 12.088], [7.302, 1.797, 8.325], [9.644, 8.722, 9.722], [4.41, 7.724, 5.494], [0.564, 7.515, 6.326], [2.886, 7.145, 13.876], [9.622, 7.086, 5.698], [4.414, 2.258, 5.19], [3.58, 3.898, 10.786], [9.215, 0.424, 11.283], [1.221, 1.483, 8.812], [6.127, 2.892, 8.365], [3.434, 6.524, 5.976], [4.96, 4.386, 11.522], [3.928, 3.719, 7.313], [5.436, 10.142, 5.582], [4.317, 1.161, 7.531], [8.194, 6.815, 6.45], [3.628, 3.622, 5.724], [8.135, 2.38, 7.041], [0.986, 7.296, 11.421], [0.884, 2.815, 6.308], [3.536, 6.479, 7.586], [10.176, 1.545, 9.173], [1.424, 10.497, 6.387], [8.848, 4.271, 8.554], [2.868, 0.084, 5.651], [5.616, 8.594, 6.145], [6.218, 6.457, 12.368], [0.703, 9.109, 6.069], [0.555, 4.122, 13.8], [3.471, 7.801, 12.464], [4.706, 10.211, 9.757], [10.112, 3.799, 6.22], [4.08, 2.709, 9.795], [3.789, 6.358, 9.169], [1.507, 2.741, 7.824], [5.346, 6.244, 9.701], [8.465, 8.657, 12.222], [3.453, 0.34, 10.68], [3.153, 7.66, 9.81], [6.103, 9.785, 20.24], [7.991, 5.163, 15.019], [10.063, 1.948, 23.171], [8.315, 11.331, 22.884], [3.421, 9.805, 20.364], [6.563, 11.009, 24.696], [8.314, 8.608, 22.692], [8.31, 3.358, 22.684], [7.844, 6.344, 16.478], [4.416, 6.91, 19.077], [9.23, 2.548, 18.499], [4.812, 9.862, 24.273], [8.266, 10.977, 19.686], [8.299, 4.665, 19.987], [1.311, 9.864, 24.276], [1.311, 6.085, 22.886], [3.166, 4.291, 19.886], [4.812, 11.332, 22.881], [8.312, 4.609, 24.27], [6.463, 2.119, 20.956], [8.313, 6.083, 22.884], [8.365, 7.907, 18.975], [8.247, 9.04, 20.585], [3.063, 3.317, 24.64], [3.067, 8.568, 24.649], [2.896, 5.527, 13.629], [6.562, 7.197, 23.175], [3.138, 1.919, 21.094], [10.214, 11.216, 18.881], [4.198, 9.13, 17.451], [4.81, 6.084, 22.885], [6.559, 8.569, 24.644], [6.561, 3.317, 24.638], [0.702, 4.836, 19.669], [8.041, 8.105, 15.764], [4.808, 8.609, 22.689], [10.174, 9.862, 20.597], [4.81, 3.358, 22.684], [10.058, 3.316, 24.643], [1.312, 11.333, 22.884], [3.062, 1.948, 23.169], [1.309, 8.611, 22.694], [9.919, 7.38, 21.11], [8.421, 2.652, 20.276], [8.314, 9.861, 24.275], [2.455, 6.029, 19.3], [3.061, 11.01, 24.696], [1.308, 3.36, 22.686], [4.811, 4.609, 24.27], [10.064, 11.008, 24.7], [10.059, 8.566, 24.652], [9.576, 6.153, 19.497], [10.062, 7.199, 23.178], [2.974, 10.745, 17.869], [1.31, 4.611, 24.272], [6.564, 1.946, 23.168], [3.061, 7.199, 23.177], [4.819, 11.433, 20.438], [1.388, 9.853, 18.716], [10.221, 2.179, 20.988], [0.944, 7.37, 19.126], [4.265, 7.198, 16.966], [4.798, 8.262, 20.54], [1.609, 3.091, 20.397], [6.561, 5.757, 24.698], [6.545, 7.366, 21.096], [4.622, 1.306, 18.551], [9.618, 10.605, 17.178], [4.127, 7.379, 14.931], [10.061, 5.756, 24.7], [1.332, 8.797, 20.504], [3.06, 5.757, 24.7], [0.345, 8.39, 16.592], [1.489, 7.72, 14.352], [1.932, 0.768, 13.561], [7.061, 10.161, 17.361], [0.53, 3.708, 16.617], [5.917, 8.963, 12.884], [2.318, 10.926, 16.139], [1.506, 1.956, 18.748], [5.453, 4.546, 14.318], [2.646, 6.087, 17.286], [9.552, 5.899, 17.477], [9.698, 6.458, 13.074], [9.505, 3.357, 10.95], [5.892, 6.082, 16.874], [5.668, 4.783, 20.435], [2.899, 7.268, 21.034]]}, "run_times": ["melt and quench of 2 cells with the learned potential PET-MAD, 64 runs (160 atoms): 1,939 to 7,159 s each on 4 vCPUs (AMD EPYC, Intel Xeon).", "r²SCAN relaxation, 127 runs (160 atoms): 325 to 2,593 s each on 16 vCPUs (AMD EPYC, Intel Xeon).", "HSE06 single point, 4 runs (160 atoms): 514 to 801 s each on 16 vCPUs (AMD EPYC, Intel Xeon)."]}